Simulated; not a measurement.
{"material": "amorphous Si₇₅Sc₂₅ oxide", "family": "silicate, aluminate and oxynitride glasses", "design": {"Al": 0, "Mg": 0, "Sr": 0, "La": 0, "Y": 0, "Sc": 25, "Ta": 0, "Ti": 0, "nitrogen": 0}, "nominal_atomic_percent": {"Si": 26.09, "Sc": 8.7, "O": 65.22}, "method": "A learned potential (a NEP fitted to r²SCAN) cooled 16 melts of about 399 atoms from 4000 K at 7 K/ps in LAMMPS. Anions were kept from pairing in the melts, and any percentage of N in the name is of the anions. The densities and neighbours are the potential's, at 300 K, over the 16 that stayed amorphous. The mean coordination counts the anions around a cation, which lie within 2.75 Å of Sc and 2.1 Å of Si. The neighbours are counted in the same way. The rest are means over small cells, which the potential quenched faster. r²SCAN in the DFT code relaxed the atoms without spin, in a cell whose volume the potential had set, and HSE06 was run on the result. A gap lies between a cell's highest filled and lowest empty levels at Γ, so tail and defect states count. The formation energy is from the elements' crystals and O₂ and N₂ molecules, with no correction. The quench is many orders of magnitude faster than any real melt's, and the glass has no hydrogen or pores, so a deposited film may be denser or lighter. This composition may crystallise or unmix when it is really melted.", "check_against_measurements": {"summary": "This method's density was compared with 56 measurements on bulk silicate, aluminate and oxynitride glasses, of which 23 were new after the potential's last refit. It was 4% low on average and 11% low at worst, in the only glass with Ta, and a change between two glasses was off by 3.7% (root mean square). Only one glass had Ti, and every one with nitrogen also had Mg, Sr, Sc, Y or La. The number density is the same quantity over the known mean mass, so it has the same errors. No deposited film was compared, and nor was any gap, formation energy or coordination number.", "properties": {"density": {"bar": "met", "least_change_taken_as_resolved": "8%"}, "number density": {"bar": "met", "least_change_taken_as_resolved": "8%"}}}, "density_g_per_cm3": {"mean": 2.472, "standard_error": 0.013}, "atoms_per_nm3": {"mean": 68.698, "standard_error": 0.358}, "mean_coordination": {"mean": 4.34, "standard_error": 0.011}, "formation_energy_ev_per_atom": {"mean": -3.065, "standard_error": 0.014}, "r2scan_gap_ev": {"mean": 4.346, "standard_error": 0.091}, "hse06_gap_ev": {"mean": 5.705, "standard_error": 0.077}, "each_glass_density_g_per_cm3": [2.5, 2.47, 2.465, 2.527, 2.579, 2.498, 2.391, 2.497, 2.453, 2.428, 2.452, 2.383, 2.472, 2.495, 2.53, 2.408], "neighbours": {"Sc": {"O": {"number": 5.354, "distance_angstrom": 2.141}}, "Si": {"O": {"number": 4.003, "distance_angstrom": 1.628}}}, "small_cells": {"asked": 6, "relaxed": 6, "with_hse06": 6, "whose_relaxation_ended_early": 0, "with_crystalline_order": 0}, "run_times": ["a learned potential's quench at 7 K/ps in LAMMPS, 4 melts to a run, 4 runs (397 to 402 atoms): 2,736 to 2,827 s each on 4 vCPUs (Intel Xeon).", "a learned potential's quench of 6 small cells in LAMMPS (78 atoms): 207 s on 4 vCPUs (AMD EPYC).", "r²SCAN relaxation, 6 runs (78 to 83 atoms): 25 to 182 s each on 16 vCPUs (AMD EPYC, Intel Xeon).", "r²SCAN single point, 6 runs (78 to 83 atoms): 8 to 9 s each on 16 vCPUs (AMD EPYC, Intel Xeon).", "HSE06 single point, 6 runs (78 to 83 atoms): 13 to 22 s each on 16 vCPUs (AMD EPYC, Intel Xeon)."]}